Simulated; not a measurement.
{"material": "amorphous Zr₀.₉Sc₀.₁O₁.₉₅ on GaN", "family": "amorphous insulators on GaN and silicon carbide", "design": {"channel": "GaN", "host": "Zr", "guest": "Sc", "share": 0.1, "nitrogen": 0}, "what": "one periodic stack of amorphous Zr₀.₉Sc₀.₁O₁.₉₅ and GaN(0001), with two interfaces", "formula": "Ga120Sc4Zr32H18N120O79", "method": "Quenched from the melt with the learned potential PET-MAD, and partly relaxed in r²SCAN with the channel's inner planes held. The barriers use this stack's line-up, HSE06 edges for the channel, and dielectric-dependent PBE0 edges for the vibrating glass. The channel is two mirrored halves, whose backs are capped with hydrogen and face each other across a gap.", "check_against_measurements": {"summary": "Barriers for holes were compared with 18 photoemission values from three groups, mostly of simple oxides on GaN. A change of insulator within one group's values was 0.63 eV off, against 1.03 eV for predicting no change, but among the metal oxides alone it was hardly better than predicting no change. Barriers for electrons failed the same check (1.6 eV off, no better than no change), and oxynitrides, the interface's own dipole and the other properties are unchecked.", "properties": {"barrier for holes": {"bar": "missed, with an error in a change of 0.63 eV, where 0.5 was allowed and predicting no change gives 1.03", "least_change_taken_as_resolved": "0.65 eV"}}, "failed": {"barrier for electrons": "an error in a change of 1.63 eV, against a bar of 0.50 and 1.60 for predicting no change"}}, "known_limit": "Against 12 measured cases on GaN and SiC, ten of this method's conduction edges were within about 0.8 eV, as often high as low. MgO's was about 3 eV too low, and that of an oxide of Al and Ti 1.5 eV too high. So a change in the barrier for electrons between insulators was no better than predicting none.", "caveats": ["By our own rule, a cell is partly crystallised if its cations' strongest Bragg peak is over half a perfect crystal's. Glassy ones have 0.15 to 0.4 of it, and some lie between.", "The hybrid's gaps of these glasses can miss those of real films by about 2 eV either way. Silica's is 9.9 eV against a measured 8.9 (Afanas'ev and Stesmans, 2000), and MgO's barriers on GaN are 2.3 eV for holes and 0.1 for electrons, against a measured 1.2 and 2.8 (Supardan and colleagues, 2019)."], "against_photoemission": "This very pair wasn't compared. In the check's ZrO₂ on GaN, the insulator's conduction edge over the channel's valence edge is 0.32 eV below one group's measured value, and the barrier for holes is 0.75 eV above one group's measured value. This design may miss by another amount.", "quench_ps": 13.8, "partly_crystallised": false, "strongest_bragg_peak_of_the_cations": 0.275, "barriers_ev": {"electrons": 1.155, "holes": 1.311}, "r2scan_gap_at_one_k_point_ev": 2.191, "largest_force_left_ev_angstrom": 0.069, "structure_from_learned_potential": {"lattice_angstrom": [[9.567, 5.524, 0.0], [-9.567, 5.524, 0.0], [0.0, 0.0, 44.741]], "sites_fractional": [["Ga", 0.9988, 0.4987, 0.6242], ["Ga", 0.1702, 0.831, 0.6266], ["Ga", 0.0024, 0.0016, 0.6258], ["Ga", 0.168, 0.3368, 0.6269], ["Ga", 0.3325, 0.6627, 0.6243], ["Ga", 0.3339, 0.167, 0.6284], ["Ga", 0.506, 0.497, 0.6284], ["Ga", 0.6653, 0.8287, 0.6271], ["Ga", 0.5041, 0.9989, 0.6275], ["Ga", 0.667, 0.3291, 0.6289], ["Ga", 0.8365, 0.6672, 0.6258], ["Ga", 0.8357, 0.1682, 0.625], ["N", 0.1678, 0.6659, 0.6111], ["N", 0.3374, 0.0011, 0.614], ["N", 0.1685, 0.1689, 0.6131], ["N", 0.3393, 0.4977, 0.6132], ["N", 0.5006, 0.8318, 0.6124], ["N", 0.5021, 0.3306, 0.6132], ["N", 0.6678, 0.6647, 0.6126], ["N", 0.8324, 0.9967, 0.6132], ["N", 0.6674, 0.1654, 0.6125], ["N", 0.8292, 0.4971, 0.6128], ["N", 0.0036, 0.8352, 0.6123], ["N", 0.0017, 0.3329, 0.611], ["Ga", 0.1668, 0.667, 0.5682], ["Ga", 0.3343, 0.0006, 0.5697], ["Ga", 0.1675, 0.1673, 0.5693], ["Ga", 0.3346, 0.4991, 0.5692], ["Ga", 0.5005, 0.8337, 0.5689], ["Ga", 0.5005, 0.3331, 0.5697], ["Ga", 0.6662, 0.666, 0.5691], ["Ga", 0.833, 0.9991, 0.5691], ["Ga", 0.6663, 0.1669, 0.5691], ["Ga", 0.8317, 0.499, 0.5691], ["Ga", 0.0006, 0.8336, 0.5689], ["Ga", 0.0005, 0.3332, 0.5682], ["N", 0.0, 0.5, 0.5548], ["N", 0.1667, 0.8333, 0.5548], ["N", 0.0, 0.0, 0.5548], ["N", 0.1667, 0.3333, 0.5548], ["N", 0.3333, 0.6667, 0.5548], ["N", 0.3333, 0.1667, 0.5548], ["N", 0.5, 0.5, 0.5548], ["N", 0.6667, 0.8333, 0.5548], ["N", 0.5, 0.0, 0.5548], ["N", 0.6667, 0.3333, 0.5548], ["N", 0.8333, 0.6667, 0.5548], ["N", 0.8333, 0.1667, 0.5548], ["Ga", 0.0, 0.5, 0.511], ["Ga", 0.1667, 0.8333, 0.511], ["Ga", 0.0, 0.0, 0.511], ["Ga", 0.1667, 0.3333, 0.511], ["Ga", 0.3333, 0.6667, 0.511], ["Ga", 0.3333, 0.1667, 0.511], ["Ga", 0.5, 0.5, 0.511], ["Ga", 0.6667, 0.8333, 0.511], ["Ga", 0.5, 0.0, 0.511], ["Ga", 0.6667, 0.3333, 0.511], ["Ga", 0.8333, 0.6667, 0.511], ["Ga", 0.8333, 0.1667, 0.511], ["N", 0.1667, 0.6667, 0.4967], ["N", 0.3333, 1.0, 0.4967], ["N", 0.1667, 0.1667, 0.4967], ["N", 0.3333, 0.5, 0.4967], ["N", 0.5, 0.8333, 0.4967], ["N", 0.5, 0.3333, 0.4967], ["N", 0.6667, 0.6667, 0.4967], ["N", 0.8333, 1.0, 0.4967], ["N", 0.6667, 0.1667, 0.4967], ["N", 0.8333, 0.5, 0.4967], ["N", 0.0, 0.8333, 0.4967], ["N", 1.0, 0.3333, 0.4967], ["Ga", 0.1667, 0.6667, 0.453], ["Ga", 0.3333, 1.0, 0.453], ["Ga", 0.1667, 0.1667, 0.453], ["Ga", 0.3333, 0.5, 0.453], ["Ga", 0.5, 0.8333, 0.453], ["Ga", 0.5, 0.3333, 0.453], ["Ga", 0.6667, 0.6667, 0.453], ["Ga", 0.8333, 1.0, 0.453], ["Ga", 0.6667, 0.1667, 0.453], ["Ga", 0.8333, 0.5, 0.453], ["Ga", 0.0, 0.8333, 0.453], ["Ga", 1.0, 0.3333, 0.453], ["N", 0.0, 0.5, 0.4387], ["N", 0.1667, 0.8333, 0.4387], ["N", 0.0, 0.0, 0.4387], ["N", 0.1667, 0.3333, 0.4387], ["N", 0.3333, 0.6667, 0.4387], ["N", 0.3333, 0.1667, 0.4387], ["N", 0.5, 0.5, 0.4387], ["N", 0.6667, 0.8333, 0.4387], ["N", 0.5, 0.0, 0.4387], ["N", 0.6667, 0.3333, 0.4387], ["N", 0.8333, 0.6667, 0.4387], ["N", 0.8333, 0.1667, 0.4387], ["Ga", 0.0, 0.5, 0.3949], ["Ga", 0.1667, 0.8333, 0.3949], ["Ga", 0.0, 0.0, 0.3949], ["Ga", 0.1667, 0.3333, 0.3949], ["Ga", 0.3333, 0.6667, 0.3949], ["Ga", 0.3333, 0.1667, 0.3949], ["Ga", 0.5, 0.5, 0.3949], ["Ga", 0.6667, 0.8333, 0.3949], ["Ga", 0.5, 0.0, 0.3949], ["Ga", 0.6667, 0.3333, 0.3949], ["Ga", 0.8333, 0.6667, 0.3949], ["Ga", 0.8333, 0.1667, 0.3949], ["N", 0.1667, 0.6667, 0.3806], ["N", 0.3333, 1.0, 0.3806], ["N", 0.1667, 0.1667, 0.3806], ["N", 0.3333, 0.5, 0.3806], ["N", 0.5, 0.8333, 0.3806], ["N", 0.5, 0.3333, 0.3806], ["N", 0.6667, 0.6667, 0.3806], ["N", 0.8333, 1.0, 0.3806], ["N", 0.6667, 0.1667, 0.3806], ["N", 0.8333, 0.5, 0.3806], ["N", 0.0, 0.8333, 0.3806], ["N", 1.0, 0.3333, 0.3806], ["H", 0.3333, 1.0, 0.3578], ["H", 0.1667, 0.1667, 0.3578], ["H", 0.3333, 0.5, 0.3578], ["H", 0.5, 0.8333, 0.3578], ["H", 0.6667, 0.6667, 0.3578], ["H", 0.6667, 0.1667, 0.3578], ["H", 0.8333, 0.5, 0.3578], ["H", 0.0, 0.8333, 0.3578], ["H", 1.0, 0.3333, 0.3578], ["Ga", 0.0033, 0.5072, 0.998], ["Ga", 0.1694, 0.8348, 0.0006], ["Ga", 0.9988, 0.9997, 0.9986], ["Ga", 0.1657, 0.332, 0.9994], ["Ga", 0.3368, 0.6675, 0.9974], ["Ga", 0.3321, 0.1627, 0.9995], ["Ga", 0.502, 0.4996, 0.0001], ["Ga", 0.6685, 0.8319, 0.0018], ["Ga", 0.5048, 0.9993, 0.9995], ["Ga", 0.6678, 0.3324, 0.9991], ["Ga", 0.838, 0.6674, 0.0027], ["Ga", 0.8337, 0.1697, 0.0016], ["N", 0.1709, 0.6686, 0.0139], ["N", 0.3377, 0.0002, 0.0141], ["N", 0.167, 0.1661, 0.0135], ["N", 0.3344, 0.499, 0.0132], ["N", 0.5006, 0.8316, 0.0142], ["N", 0.4999, 0.3313, 0.0137], ["N", 0.6686, 0.6649, 0.0151], ["N", 0.8334, 0.0008, 0.0147], ["N", 0.6656, 0.1669, 0.0147], ["N", 0.8346, 0.4977, 0.014], ["N", 0.0033, 0.8372, 0.0148], ["N", 0.0028, 0.3394, 0.014], ["Ga", 0.1674, 0.6666, 0.0575], ["Ga", 0.3343, 0.0002, 0.0578], ["Ga", 0.1668, 0.1667, 0.0574], ["Ga", 0.3333, 0.5001, 0.0573], ["Ga", 0.4993, 0.8328, 0.0577], ["Ga", 0.5001, 0.3329, 0.0575], ["Ga", 0.6666, 0.6661, 0.0585], ["Ga", 0.8338, 0.0001, 0.0581], ["Ga", 0.6661, 0.1666, 0.0581], ["Ga", 0.8338, 0.4988, 0.0579], ["Ga", 0.0011, 0.8348, 0.0582], ["Ga", 0.001, 0.3351, 0.0576], ["N", 0.0, 0.5, 0.0724], ["N", 0.1667, 0.8333, 0.0724], ["N", 0.0, 0.0, 0.0724], ["N", 0.1667, 0.3333, 0.0724], ["N", 0.3333, 0.6667, 0.0724], ["N", 0.3333, 0.1667, 0.0724], ["N", 0.5, 0.5, 0.0724], ["N", 0.6667, 0.8333, 0.0724], ["N", 0.5, 0.0, 0.0724], ["N", 0.6667, 0.3333, 0.0724], ["N", 0.8333, 0.6667, 0.0724], ["N", 0.8333, 0.1667, 0.0724], ["Ga", 0.0, 0.5, 0.1161], ["Ga", 0.1667, 0.8333, 0.1161], ["Ga", 0.0, 0.0, 0.1161], ["Ga", 0.1667, 0.3333, 0.1161], ["Ga", 0.3333, 0.6667, 0.1161], ["Ga", 0.3333, 0.1667, 0.1161], ["Ga", 0.5, 0.5, 0.1161], ["Ga", 0.6667, 0.8333, 0.1161], ["Ga", 0.5, 0.0, 0.1161], ["Ga", 0.6667, 0.3333, 0.1161], ["Ga", 0.8333, 0.6667, 0.1161], ["Ga", 0.8333, 0.1667, 0.1161], ["N", 0.1667, 0.6667, 0.1304], ["N", 0.3333, 1.0, 0.1304], ["N", 0.1667, 0.1667, 0.1304], ["N", 0.3333, 0.5, 0.1304], ["N", 0.5, 0.8333, 0.1304], ["N", 0.5, 0.3333, 0.1304], ["N", 0.6667, 0.6667, 0.1304], ["N", 0.8333, 1.0, 0.1304], ["N", 0.6667, 0.1667, 0.1304], ["N", 0.8333, 0.5, 0.1304], ["N", 0.0, 0.8333, 0.1304], ["N", 1.0, 0.3333, 0.1304], ["Ga", 0.1667, 0.6667, 0.1741], ["Ga", 0.3333, 1.0, 0.1741], ["Ga", 0.1667, 0.1667, 0.1741], ["Ga", 0.3333, 0.5, 0.1741], ["Ga", 0.5, 0.8333, 0.1741], ["Ga", 0.5, 0.3333, 0.1741], ["Ga", 0.6667, 0.6667, 0.1741], ["Ga", 0.8333, 1.0, 0.1741], ["Ga", 0.6667, 0.1667, 0.1741], ["Ga", 0.8333, 0.5, 0.1741], ["Ga", 0.0, 0.8333, 0.1741], ["Ga", 1.0, 0.3333, 0.1741], ["N", 0.0, 0.5, 0.1885], ["N", 0.1667, 0.8333, 0.1885], ["N", 0.0, 0.0, 0.1885], ["N", 0.1667, 0.3333, 0.1885], ["N", 0.3333, 0.6667, 0.1885], ["N", 0.3333, 0.1667, 0.1885], ["N", 0.5, 0.5, 0.1885], ["N", 0.6667, 0.8333, 0.1885], ["N", 0.5, 0.0, 0.1885], ["N", 0.6667, 0.3333, 0.1885], ["N", 0.8333, 0.6667, 0.1885], ["N", 0.8333, 0.1667, 0.1885], ["Ga", 0.0, 0.5, 0.2322], ["Ga", 0.1667, 0.8333, 0.2322], ["Ga", 0.0, 0.0, 0.2322], ["Ga", 0.1667, 0.3333, 0.2322], ["Ga", 0.3333, 0.6667, 0.2322], ["Ga", 0.3333, 0.1667, 0.2322], ["Ga", 0.5, 0.5, 0.2322], ["Ga", 0.6667, 0.8333, 0.2322], ["Ga", 0.5, 0.0, 0.2322], ["Ga", 0.6667, 0.3333, 0.2322], ["Ga", 0.8333, 0.6667, 0.2322], ["Ga", 0.8333, 0.1667, 0.2322], ["N", 0.1667, 0.6667, 0.2465], ["N", 0.3333, 1.0, 0.2465], ["N", 0.1667, 0.1667, 0.2465], ["N", 0.3333, 0.5, 0.2465], ["N", 0.5, 0.8333, 0.2465], ["N", 0.5, 0.3333, 0.2465], ["N", 0.6667, 0.6667, 0.2465], ["N", 0.8333, 1.0, 0.2465], ["N", 0.6667, 0.1667, 0.2465], ["N", 0.8333, 0.5, 0.2465], ["N", 0.0, 0.8333, 0.2465], ["N", 1.0, 0.3333, 0.2465], ["H", 0.3333, 1.0, 0.2693], ["H", 0.1667, 0.1667, 0.2693], ["H", 0.3333, 0.5, 0.2693], ["H", 0.5, 0.8333, 0.2693], ["H", 0.6667, 0.6667, 0.2693], ["H", 0.6667, 0.1667, 0.2693], ["H", 0.8333, 0.5, 0.2693], ["H", 0.0, 0.8333, 0.2693], ["H", 1.0, 0.3333, 0.2693], ["O", 0.735, 0.0444, 0.9134], ["O", 0.3976, 0.3626, 0.793], ["O", 0.1412, 0.7037, 0.8352], ["O", 0.6581, 0.4957, 0.9095], ["O", 0.8839, 0.7711, 0.9084], ["Zr", 0.8586, 0.4966, 0.7486], ["O", 0.287, 0.7106, 0.7193], ["O", 0.0761, 0.1393, 0.733], ["O", 0.3032, 0.6541, 0.7986], ["O", 0.7509, 0.6274, 0.8486], ["O", 0.8415, 0.1727, 0.6662], ["O", 0.5451, 0.49, 0.6697], ["Zr", 0.7271, 0.2892, 0.8135], ["Zr", 0.9272, 0.237, 0.7565], ["O", 0.9495, 0.328, 0.9152], ["Sc", 0.3473, 0.9793, 0.9324], ["Zr", 0.4726, 0.675, 0.8244], ["O", 0.3407, 0.1911, 0.6692], ["O", 0.3976, 0.3447, 0.8947], ["O", 0.7719, 0.5514, 0.7843], ["Zr", 0.1737, 0.7681, 0.7456], ["O", 0.0918, 0.2062, 0.8965], ["O", 0.6807, 0.504, 0.7257], ["Zr", 0.9382, 0.6757, 0.8207], ["O", 0.1012, 0.4006, 0.8443], ["Zr", 0.6995, 0.6655, 0.9357], ["Zr", 0.5705, 0.4708, 0.7677], ["O", 0.3377, 0.6572, 0.9562], ["O", 0.2375, 0.209, 0.8407], ["Zr", 0.6884, 0.1527, 0.6974], ["O", 0.9847, 0.0173, 0.9582], ["O", 0.576, 0.3246, 0.8371], ["O", 0.6583, 0.803, 0.9604], ["O", 0.3396, 0.1538, 0.9578], ["O", 0.0144, 0.0174, 0.6686], ["Zr", 0.2379, 0.7246, 0.8803], ["O", 0.406, 0.8502, 0.9067], ["O", 0.341, 0.9135, 0.7686], ["O", 0.4031, 0.7893, 0.8494], ["O", 0.6337, 0.7911, 0.6681], ["O", 0.8472, 0.6996, 0.6669], ["Zr", 0.9748, 0.16, 0.9345], ["Zr", 0.2321, 0.3498, 0.8712], ["Sc", 0.9675, 0.9442, 0.7564], ["O", 0.2552, 0.9853, 0.8279], ["O", 0.5425, 0.6303, 0.783], ["Sc", 0.1011, 0.5038, 0.8063], ["O", 0.769, 0.8944, 0.7695], ["O", 0.7901, 0.3078, 0.7296], ["O", 0.8535, 0.811, 0.7195], ["O", 0.8903, 0.4704, 0.8328], ["O", 0.5788, 0.2834, 0.7762], ["O", 0.7855, 0.1756, 0.8357], ["Zr", 0.58, 0.8045, 0.7589], ["O", 0.5278, 0.4964, 0.9587], ["Zr", 0.0073, 0.183, 0.6923], ["Zr", 0.3385, 0.8623, 0.8146], ["Zr", 0.1344, 0.5315, 0.6926], ["O", 0.5074, 0.1612, 0.9134], ["Zr", 0.7726, 0.0092, 0.8136], ["O", 0.1318, 0.373, 0.7755], ["O", 0.0116, 0.6115, 0.719], ["O", 0.6396, 0.7534, 0.901], ["O", 0.7497, 0.3222, 0.8855], ["O", 0.8558, 0.6768, 0.9614], ["O", 0.32, 0.6528, 0.6658], ["O", 0.0279, 0.5537, 0.9566], ["O", 0.0485, 0.6457, 0.7784], ["Zr", 0.0228, 0.8555, 0.6895], ["Zr", 0.5703, 0.8693, 0.9282], ["O", 0.5377, 0.6893, 0.7198], ["Zr", 0.813, 0.8175, 0.8693], ["Zr", 0.2335, 0.2747, 0.7627], ["Zr", 0.4902, 0.3054, 0.6962], ["O", 0.5619, 0.9498, 0.7288], ["O", 0.5139, 0.1571, 0.7201], ["Zr", 0.5351, 0.0838, 0.7614], ["O", 0.1846, 0.8545, 0.9028], ["O", 0.2328, 0.5368, 0.8938], ["Zr", 0.3902, 0.1907, 0.8148], ["O", 0.833, 0.1873, 0.9612], ["O", 0.6704, 0.8173, 0.8365], ["O", 0.9014, 0.3832, 0.7812], ["O", 0.8328, 0.1059, 0.7194], ["O", 0.728, 0.1292, 0.7783], ["O", 0.5422, 0.88, 0.7968], ["O", 0.9109, 0.0101, 0.8469], ["Zr", 0.6858, 0.6644, 0.6959], ["O", 0.1595, 0.8291, 0.6673], ["O", 0.9827, 0.8477, 0.7932], ["Zr", 0.076, 0.0157, 0.8241], ["Zr", 0.0194, 0.7185, 0.9307], ["O", 0.1732, 0.8503, 0.9594], ["Zr", 0.5813, 0.4579, 0.8681], ["Zr", 0.7186, 0.2213, 0.9256], ["O", 0.1169, 0.9012, 0.7305], ["Zr", 0.4718, 0.8013, 0.6921], ["O", 0.2127, 0.1053, 0.7833], ["O", 0.4031, 0.3563, 0.734], ["O", 0.9665, 0.1023, 0.7903], ["O", 0.997, 0.5047, 0.6643], ["O", 0.6619, 0.3242, 0.9573], ["O", 0.141, 0.3277, 0.9575], ["Sc", 0.1657, 0.5037, 0.9376], ["O", 0.054, 0.362, 0.7193], ["O", 0.5033, 0.0847, 0.8099], ["O", 0.1478, 0.352, 0.6678], ["O", 0.9945, 0.8361, 0.8501], ["Zr", 0.9474, 0.4045, 0.8749], ["O", 0.6483, 0.2911, 0.6703], ["O", 0.4413, 0.5127, 0.8499], ["Zr", 0.4841, 0.3154, 0.9338], ["O", 0.5321, 0.9844, 0.669], ["O", 0.0258, 0.5949, 0.8944], ["O", 0.5159, 0.989, 0.9575]]}, "structure_after_r2scan": {"lattice_angstrom": [[9.567, 5.524, 0.0], [-9.567, 5.524, 0.0], [0.0, 0.0, 44.741]], "sites_fractional": [["Ga", 0.9972, 0.4991, 0.6246], ["Ga", 0.1686, 0.8318, 0.6271], ["Ga", 0.0011, 0.0027, 0.6263], ["Ga", 0.1666, 0.3372, 0.6275], ["Ga", 0.3307, 0.663, 0.6247], ["Ga", 0.3324, 0.1675, 0.6286], ["Ga", 0.5045, 0.4974, 0.6286], ["Ga", 0.6634, 0.8293, 0.6273], ["Ga", 0.5026, 0.9995, 0.6278], ["Ga", 0.6652, 0.3295, 0.6292], ["Ga", 0.835, 0.6679, 0.6262], ["Ga", 0.8341, 0.1688, 0.6254], ["N", 0.1661, 0.6665, 0.6114], ["N", 0.3359, 0.0015, 0.6142], ["N", 0.1672, 0.1696, 0.6133], ["N", 0.3378, 0.4981, 0.6134], ["N", 0.4989, 0.8321, 0.6126], ["N", 0.5008, 0.3312, 0.6134], ["N", 0.6665, 0.6653, 0.6128], ["N", 0.831, 0.9975, 0.6134], ["N", 0.666, 0.1659, 0.6127], ["N", 0.8278, 0.4978, 0.613], ["N", 0.0024, 0.8361, 0.6126], ["N", 0.0005, 0.3335, 0.6113], ["Ga", 0.1666, 0.6671, 0.5684], ["Ga", 0.3341, 0.0007, 0.5699], ["Ga", 0.1674, 0.1675, 0.5694], ["Ga", 0.3343, 0.4991, 0.5693], ["Ga", 0.5003, 0.8338, 0.569], ["Ga", 0.5004, 0.3332, 0.5698], ["Ga", 0.6662, 0.6661, 0.5693], ["Ga", 0.8328, 0.9993, 0.5693], ["Ga", 0.6662, 0.167, 0.5692], ["Ga", 0.8315, 0.4991, 0.5692], ["Ga", 0.0005, 0.8337, 0.569], ["Ga", 0.0005, 0.3333, 0.5684], ["N", 0.0, 0.5, 0.5548], ["N", 0.1667, 0.8333, 0.5548], ["N", 0.0, 0.0, 0.5548], ["N", 0.1667, 0.3333, 0.5548], ["N", 0.3333, 0.6667, 0.5548], ["N", 0.3333, 0.1667, 0.5548], ["N", 0.5, 0.5, 0.5548], ["N", 0.6667, 0.8333, 0.5548], ["N", 0.5, 0.0, 0.5548], ["N", 0.6667, 0.3333, 0.5548], ["N", 0.8333, 0.6667, 0.5548], ["N", 0.8333, 0.1667, 0.5548], ["Ga", 0.0, 0.5, 0.511], ["Ga", 0.1667, 0.8333, 0.511], ["Ga", 0.0, 0.0, 0.511], ["Ga", 0.1667, 0.3333, 0.511], ["Ga", 0.3333, 0.6667, 0.511], ["Ga", 0.3333, 0.1667, 0.511], ["Ga", 0.5, 0.5, 0.511], ["Ga", 0.6667, 0.8333, 0.511], ["Ga", 0.5, 0.0, 0.511], ["Ga", 0.6667, 0.3333, 0.511], ["Ga", 0.8333, 0.6667, 0.511], ["Ga", 0.8333, 0.1667, 0.511], ["N", 0.1667, 0.6667, 0.4967], ["N", 0.3333, 1.0, 0.4967], ["N", 0.1667, 0.1667, 0.4967], ["N", 0.3333, 0.5, 0.4967], ["N", 0.5, 0.8333, 0.4967], ["N", 0.5, 0.3333, 0.4967], ["N", 0.6667, 0.6667, 0.4967], ["N", 0.8333, 1.0, 0.4967], ["N", 0.6667, 0.1667, 0.4967], ["N", 0.8333, 0.5, 0.4967], ["N", 0.0, 0.8333, 0.4967], ["N", 1.0, 0.3333, 0.4967], ["Ga", 0.1667, 0.6667, 0.453], ["Ga", 0.3333, 1.0, 0.453], ["Ga", 0.1667, 0.1667, 0.453], ["Ga", 0.3333, 0.5, 0.453], ["Ga", 0.5, 0.8333, 0.453], ["Ga", 0.5, 0.3333, 0.453], ["Ga", 0.6667, 0.6667, 0.453], ["Ga", 0.8333, 1.0, 0.453], ["Ga", 0.6667, 0.1667, 0.453], ["Ga", 0.8333, 0.5, 0.453], ["Ga", 0.0, 0.8333, 0.453], ["Ga", 1.0, 0.3333, 0.453], ["N", 0.0, 0.5, 0.4387], ["N", 0.1667, 0.8333, 0.4387], ["N", 0.0, 0.0, 0.4387], ["N", 0.1667, 0.3333, 0.4387], ["N", 0.3333, 0.6667, 0.4387], ["N", 0.3333, 0.1667, 0.4387], ["N", 0.5, 0.5, 0.4387], ["N", 0.6667, 0.8333, 0.4387], ["N", 0.5, 0.0, 0.4387], ["N", 0.6667, 0.3333, 0.4387], ["N", 0.8333, 0.6667, 0.4387], ["N", 0.8333, 0.1667, 0.4387], ["Ga", 0.0, 0.5, 0.3949], ["Ga", 0.1667, 0.8333, 0.3949], ["Ga", 0.0, 0.0, 0.3949], ["Ga", 0.1667, 0.3333, 0.3949], ["Ga", 0.3333, 0.6667, 0.3949], ["Ga", 0.3333, 0.1667, 0.3949], ["Ga", 0.5, 0.5, 0.3949], ["Ga", 0.6667, 0.8333, 0.3949], ["Ga", 0.5, 0.0, 0.3949], ["Ga", 0.6667, 0.3333, 0.3949], ["Ga", 0.8333, 0.6667, 0.3949], ["Ga", 0.8333, 0.1667, 0.3949], ["N", 0.1667, 0.6667, 0.3806], ["N", 0.3333, 1.0, 0.3806], ["N", 0.1667, 0.1667, 0.3806], ["N", 0.3333, 0.5, 0.3806], ["N", 0.5, 0.8333, 0.3806], ["N", 0.5, 0.3333, 0.3806], ["N", 0.6667, 0.6667, 0.3806], ["N", 0.8333, 1.0, 0.3806], ["N", 0.6667, 0.1667, 0.3806], ["N", 0.8333, 0.5, 0.3806], ["N", 0.0, 0.8333, 0.3806], ["N", 1.0, 0.3333, 0.3806], ["H", 0.3333, 1.0, 0.3578], ["H", 0.1667, 0.1667, 0.3578], ["H", 0.3333, 0.5, 0.3578], ["H", 0.5, 0.8333, 0.3578], ["H", 0.6667, 0.6667, 0.3578], ["H", 0.6667, 0.1667, 0.3578], ["H", 0.8333, 0.5, 0.3578], ["H", 0.0, 0.8333, 0.3578], ["H", 1.0, 0.3333, 0.3578], ["Ga", 0.0018, 0.5079, 0.9984], ["Ga", 0.168, 0.8353, 0.0008], ["Ga", 0.9974, 0.0007, 0.9989], ["Ga", 0.1638, 0.3327, 0.9995], ["Ga", 0.3346, 0.6673, 0.9977], ["Ga", 0.3312, 0.1637, 0.9999], ["Ga", 0.5006, 0.4994, 0.0004], ["Ga", 0.6665, 0.8319, 0.0017], ["Ga", 0.503, 0.9995, 0.9996], ["Ga", 0.6661, 0.3325, 0.9991], ["Ga", 0.836, 0.6678, 0.0027], ["Ga", 0.832, 0.1701, 0.0018], ["N", 0.1698, 0.6694, 0.0142], ["N", 0.3365, 0.0006, 0.0142], ["N", 0.1659, 0.167, 0.0136], ["N", 0.3331, 0.4991, 0.0133], ["N", 0.4992, 0.8318, 0.0142], ["N", 0.4992, 0.3317, 0.014], ["N", 0.6671, 0.6653, 0.0152], ["N", 0.8316, 0.0009, 0.0147], ["N", 0.6639, 0.1672, 0.0148], ["N", 0.8328, 0.4983, 0.0141], ["N", 0.0018, 0.8375, 0.0148], ["N", 0.0011, 0.3399, 0.0142], ["Ga", 0.1674, 0.6667, 0.0575], ["Ga", 0.3342, 0.0002, 0.0578], ["Ga", 0.1666, 0.1669, 0.0575], ["Ga", 0.3331, 0.5001, 0.0573], ["Ga", 0.4991, 0.8329, 0.0577], ["Ga", 0.5001, 0.3329, 0.0576], ["Ga", 0.6664, 0.6663, 0.0585], ["Ga", 0.8334, 0.0001, 0.0581], ["Ga", 0.6658, 0.1666, 0.0581], ["Ga", 0.8335, 0.4988, 0.0578], ["Ga", 0.0009, 0.8348, 0.0582], ["Ga", 0.0007, 0.3351, 0.0577], ["N", 0.0, 0.5, 0.0724], ["N", 0.1667, 0.8333, 0.0724], ["N", 0.0, 0.0, 0.0724], ["N", 0.1667, 0.3333, 0.0724], ["N", 0.3333, 0.6667, 0.0724], ["N", 0.3333, 0.1667, 0.0724], ["N", 0.5, 0.5, 0.0724], ["N", 0.6667, 0.8333, 0.0724], ["N", 0.5, 0.0, 0.0724], ["N", 0.6667, 0.3333, 0.0724], ["N", 0.8333, 0.6667, 0.0724], ["N", 0.8333, 0.1667, 0.0724], ["Ga", 0.0, 0.5, 0.1161], ["Ga", 0.1667, 0.8333, 0.1161], ["Ga", 0.0, 0.0, 0.1161], ["Ga", 0.1667, 0.3333, 0.1161], ["Ga", 0.3333, 0.6667, 0.1161], ["Ga", 0.3333, 0.1667, 0.1161], ["Ga", 0.5, 0.5, 0.1161], ["Ga", 0.6667, 0.8333, 0.1161], ["Ga", 0.5, 0.0, 0.1161], ["Ga", 0.6667, 0.3333, 0.1161], ["Ga", 0.8333, 0.6667, 0.1161], ["Ga", 0.8333, 0.1667, 0.1161], ["N", 0.1667, 0.6667, 0.1304], ["N", 0.3333, 1.0, 0.1304], ["N", 0.1667, 0.1667, 0.1304], ["N", 0.3333, 0.5, 0.1304], ["N", 0.5, 0.8333, 0.1304], ["N", 0.5, 0.3333, 0.1304], ["N", 0.6667, 0.6667, 0.1304], ["N", 0.8333, 1.0, 0.1304], ["N", 0.6667, 0.1667, 0.1304], ["N", 0.8333, 0.5, 0.1304], ["N", 0.0, 0.8333, 0.1304], ["N", 1.0, 0.3333, 0.1304], ["Ga", 0.1667, 0.6667, 0.1741], ["Ga", 0.3333, 1.0, 0.1741], ["Ga", 0.1667, 0.1667, 0.1741], ["Ga", 0.3333, 0.5, 0.1741], ["Ga", 0.5, 0.8333, 0.1741], ["Ga", 0.5, 0.3333, 0.1741], ["Ga", 0.6667, 0.6667, 0.1741], ["Ga", 0.8333, 1.0, 0.1741], ["Ga", 0.6667, 0.1667, 0.1741], ["Ga", 0.8333, 0.5, 0.1741], ["Ga", 0.0, 0.8333, 0.1741], ["Ga", 1.0, 0.3333, 0.1741], ["N", 0.0, 0.5, 0.1885], ["N", 0.1667, 0.8333, 0.1885], ["N", 0.0, 0.0, 0.1885], ["N", 0.1667, 0.3333, 0.1885], ["N", 0.3333, 0.6667, 0.1885], ["N", 0.3333, 0.1667, 0.1885], ["N", 0.5, 0.5, 0.1885], ["N", 0.6667, 0.8333, 0.1885], ["N", 0.5, 0.0, 0.1885], ["N", 0.6667, 0.3333, 0.1885], ["N", 0.8333, 0.6667, 0.1885], ["N", 0.8333, 0.1667, 0.1885], ["Ga", 0.0, 0.5, 0.2322], ["Ga", 0.1667, 0.8333, 0.2322], ["Ga", 0.0, 0.0, 0.2322], ["Ga", 0.1667, 0.3333, 0.2322], ["Ga", 0.3333, 0.6667, 0.2322], ["Ga", 0.3333, 0.1667, 0.2322], ["Ga", 0.5, 0.5, 0.2322], ["Ga", 0.6667, 0.8333, 0.2322], ["Ga", 0.5, 0.0, 0.2322], ["Ga", 0.6667, 0.3333, 0.2322], ["Ga", 0.8333, 0.6667, 0.2322], ["Ga", 0.8333, 0.1667, 0.2322], ["N", 0.1667, 0.6667, 0.2465], ["N", 0.3333, 1.0, 0.2465], ["N", 0.1667, 0.1667, 0.2465], ["N", 0.3333, 0.5, 0.2465], ["N", 0.5, 0.8333, 0.2465], ["N", 0.5, 0.3333, 0.2465], ["N", 0.6667, 0.6667, 0.2465], ["N", 0.8333, 1.0, 0.2465], ["N", 0.6667, 0.1667, 0.2465], ["N", 0.8333, 0.5, 0.2465], ["N", 0.0, 0.8333, 0.2465], ["N", 1.0, 0.3333, 0.2465], ["H", 0.3333, 1.0, 0.2693], ["H", 0.1667, 0.1667, 0.2693], ["H", 0.3333, 0.5, 0.2693], ["H", 0.5, 0.8333, 0.2693], ["H", 0.6667, 0.6667, 0.2693], ["H", 0.6667, 0.1667, 0.2693], ["H", 0.8333, 0.5, 0.2693], ["H", 0.0, 0.8333, 0.2693], ["H", 1.0, 0.3333, 0.2693], ["O", 0.7296, 0.0421, 0.9141], ["O", 0.3887, 0.3645, 0.7931], ["O", 0.1315, 0.7047, 0.8359], ["O", 0.6512, 0.4941, 0.9092], ["O", 0.8765, 0.7734, 0.9086], ["Zr", 0.8518, 0.4986, 0.7487], ["O", 0.2831, 0.7097, 0.7198], ["O", 0.0679, 0.139, 0.7333], ["O", 0.2934, 0.6556, 0.7993], ["O", 0.7427, 0.6289, 0.849], ["O", 0.8375, 0.1737, 0.6666], ["O", 0.5399, 0.4911, 0.67], ["Zr", 0.7167, 0.2898, 0.8138], ["Zr", 0.919, 0.2383, 0.7568], ["O", 0.9442, 0.3303, 0.9159], ["Sc", 0.3415, 0.9795, 0.9323], ["Zr", 0.4639, 0.6778, 0.8243], ["O", 0.3367, 0.1899, 0.6694], ["O", 0.3904, 0.3483, 0.895], ["O", 0.7626, 0.5506, 0.7846], ["Zr", 0.1676, 0.7669, 0.7456], ["O", 0.0875, 0.2102, 0.8968], ["O", 0.6746, 0.506, 0.726], ["Zr", 0.9294, 0.6774, 0.8209], ["O", 0.0908, 0.4014, 0.8446], ["Zr", 0.6924, 0.6641, 0.9355], ["Zr", 0.5619, 0.4717, 0.7677], ["O", 0.3325, 0.656, 0.9566], ["O", 0.2297, 0.2103, 0.8409], ["Zr", 0.6834, 0.1547, 0.6977], ["O", 0.982, 0.0205, 0.9588], ["O", 0.5648, 0.3242, 0.8375], ["O", 0.6516, 0.8006, 0.9606], ["O", 0.3387, 0.1562, 0.9584], ["O", 0.0108, 0.0185, 0.669], ["Zr", 0.2299, 0.7268, 0.8802], ["O", 0.3973, 0.8476, 0.9072], ["O", 0.3326, 0.9146, 0.7687], ["O", 0.396, 0.7946, 0.8495], ["O", 0.6304, 0.7938, 0.6683], ["O", 0.8436, 0.7006, 0.6673], ["Zr", 0.9696, 0.1606, 0.9346], ["Zr", 0.2249, 0.3528, 0.8709], ["Sc", 0.96, 0.9444, 0.7566], ["O", 0.246, 0.9867, 0.8282], ["O", 0.5351, 0.6317, 0.7833], ["Sc", 0.0907, 0.5038, 0.8065], ["O", 0.7619, 0.8943, 0.7701], ["O", 0.7842, 0.3098, 0.7299], ["O", 0.8479, 0.8119, 0.7196], ["O", 0.882, 0.4716, 0.8333], ["O", 0.5681, 0.2833, 0.7768], ["O", 0.7729, 0.1747, 0.8358], ["Zr", 0.5739, 0.8056, 0.7589], ["O", 0.5246, 0.4945, 0.9592], ["Zr", 0.0014, 0.1838, 0.6927], ["Zr", 0.3298, 0.8648, 0.8148], ["Zr", 0.1304, 0.5319, 0.6927], ["O", 0.5018, 0.1607, 0.9136], ["Zr", 0.7638, 0.0105, 0.8138], ["O", 0.1228, 0.3735, 0.7758], ["O", 0.007, 0.611, 0.7193], ["O", 0.6302, 0.7501, 0.9013], ["O", 0.7436, 0.3205, 0.8858], ["O", 0.8493, 0.6774, 0.9615], ["O", 0.3157, 0.6539, 0.666], ["O", 0.0249, 0.5572, 0.9574], ["O", 0.0407, 0.6481, 0.7787], ["Zr", 0.0188, 0.8563, 0.6898], ["Zr", 0.5625, 0.8664, 0.9283], ["O", 0.5338, 0.6919, 0.7198], ["Zr", 0.8052, 0.82, 0.8694], ["Zr", 0.2262, 0.2772, 0.7626], ["Zr", 0.4851, 0.3066, 0.6963], ["O", 0.5548, 0.9508, 0.7289], ["O", 0.5104, 0.1608, 0.7204], ["Zr", 0.5273, 0.0839, 0.7616], ["O", 0.1782, 0.8568, 0.9031], ["O", 0.2242, 0.5388, 0.8935], ["Zr", 0.3807, 0.1907, 0.8144], ["O", 0.8283, 0.1868, 0.9616], ["O", 0.6611, 0.8192, 0.837], ["O", 0.8926, 0.3845, 0.7816], ["O", 0.826, 0.1072, 0.7199], ["O", 0.7193, 0.13, 0.7785], ["O", 0.5341, 0.8804, 0.7966], ["O", 0.9026, 0.0127, 0.8472], ["Zr", 0.6809, 0.666, 0.6959], ["O", 0.1568, 0.8309, 0.6679], ["O", 0.9734, 0.8491, 0.7936], ["Zr", 0.0675, 0.0177, 0.8243], ["Zr", 0.0134, 0.7213, 0.9311], ["O", 0.1696, 0.8519, 0.9598], ["Zr", 0.5717, 0.4603, 0.8679], ["Zr", 0.7133, 0.2195, 0.9258], ["O", 0.109, 0.8994, 0.731], ["Zr", 0.4668, 0.8027, 0.6922], ["O", 0.2031, 0.107, 0.7834], ["O", 0.3966, 0.3569, 0.7339], ["O", 0.9577, 0.1041, 0.7905], ["O", 0.9921, 0.5047, 0.6646], ["O", 0.6582, 0.3234, 0.9573], ["O", 0.1351, 0.3296, 0.958], ["Sc", 0.1586, 0.5044, 0.9375], ["O", 0.0489, 0.3625, 0.7195], ["O", 0.4943, 0.0845, 0.81], ["O", 0.1451, 0.3523, 0.6683], ["O", 0.9859, 0.8381, 0.8504], ["Zr", 0.9407, 0.4075, 0.8755], ["O", 0.6447, 0.2931, 0.6706], ["O", 0.4321, 0.5166, 0.8501], ["Zr", 0.4795, 0.3155, 0.9334], ["O", 0.5275, 0.9861, 0.6693], ["O", 0.0191, 0.5964, 0.8958], ["O", 0.5111, 0.988, 0.9577]]}, "definitions": "The barrier for holes is the channel's valence edge less the insulator's, and that for electrons is the insulator's conduction edge less the channel's. By our own rule, the glass's valence edge passes over one filled level for every 20 anions, which in oxides usually puts it 0.2 to 0.7 eV under the highest, and with nitrogen can put it further. Its conduction edge passes over up to as many empty levels that are spread over fewer than ten atoms.", "run_times": ["r²SCAN and HSE06 on the channel's crystal (4 atoms): 11 s on 16 vCPUs (Intel Xeon).", "melt, quench and vibrations of the glass with PET-MAD, 6 runs (103 atoms): 1,187 to 2,094 s each on 4 vCPUs (AMD EPYC, Intel Xeon).", "r²SCAN relaxation of the glass in the DFT code, 6 runs (103 atoms): 127 to 1,680 s each on 16 vCPUs (AMD EPYC, Intel Xeon).", "levels of the glass in the DFT code, once with HSE06 and twice with dielectric-dependent PBE0, 6 runs (103 atoms): 206 to 635 s each on 16 vCPUs (AMD EPYC, Intel Xeon).", "melt and quench of the insulator on the channel with PET-MAD, 10 runs (283 atoms): 643 to 2,051 s each on 16 vCPUs (AMD EPYC, Intel Xeon).", "r²SCAN relaxation of the stack in the DFT code, 10 runs (373 atoms): 354 to 1,559 s each on 16 vCPUs (AMD EPYC, Intel Xeon)."]}